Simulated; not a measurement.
{"material": "amorphous SiO₂/largely crystalline HfO₂ with an oxide layer of 50% In and 50% Ti", "family": "dipole layers between amorphous silica and largely crystalline hafnia", "design": {"dopant": "In", "codopant": "Ti", "share": 50}, "added_cations_1e14_per_cm2": {"In": 3.63, "Ti": 3.63}, "method": "Learned potentials made this structure. NEP89 quenched the two films, and PET-MAD relaxed them, and then, with every mass set to 25 u, melted the middle of the stack at 5000 K, held it at 3200 K for 4.5 ps, cooled it to 1400 K in 9 ps and then to 100 K, and relaxed it. r²SCAN at 500 eV (PAW, Γ point, dipole correction) then relaxed it for up to 12 steps, towards 0.12 eV/Å. Atoms tagged 0 stayed where the potentials put them, and those tagged 2 moved as one body. The undoped stacks' and crystalline oxides' values were calculated beforehand in the DFT code, with the same PAW files. A threshold shift is the vacuum step of a blank, which is the same stack with a layer of HfO₂, less this stack's.", "check_against_measurements": "This method missed its check: for six elements, differences between mean shifts were 0.32 V off, where 0.25 was allowed and predicting no change gives 0.44. That supports a large change's direction, and not its size. The other quantities are unchecked. No measured shift was compared for In. Measured with Ti alone, in other stacks: about +0.25 V for 1 nm of its oxide (Maeng et al., Applied Physics Letters 96, 082905, 2010).", "limits": "There is no silicon channel, gate metal or fixed charge, and the layer was put at the interface by hand. The potentials have no explicit long-range electrostatics. PET-MAD's energies favour large dipoles more than r²SCAN's do, so it probably exaggerates differences between layers. The slab's free faces can set its gap. The melt's height is fixed by an assumed volume for each oxide, which the added thickness mostly repeats.", "note": "This is one small glass. Its step scatters from glass to glass by 0.6 to 1.2 V, depending on the layer, so only the mean of many is a prediction. A state's shares are as the DFT code divides it among the atoms, and another division would give other shares.", "zero_of_the_shifts": "The blank only adds HfO₂ to HfO₂, which should shift nothing, yet its vacuum step lies 0.26 ± 0.05 V from that of the stack with no layer, for an unknown cause. So the zero of these shifts is unsure by about that much, and those from the blank were mostly more negative than the measured ones. This layer's mean shift is negative from the blank and positive from the stack with no layer, so the calculation doesn't show which way it moves a threshold.", "threshold_shift_of_all_cells_V": {"mean": -0.048, "standard_error": 0.059, "cells": 126, "mean_from_the_stack_with_no_layer": 0.223}, "r2SCAN": {"vacuum_step_hafnia_less_silica_eV": -1.594, "slab_gap_eV": 2.54, "highest_filled_state_shares": {"O": 0.95, "Si": 0.01, "Hf": 0.0, "Ti": 0.0, "In": 0.04}, "lowest_empty_state_shares": {"O": 0.24, "Si": 0.01, "Hf": 0.02, "Ti": 0.67, "In": 0.07}, "threshold_shift_V": 0.211, "largest_force_left_eV_per_angstrom": 0.666, "dopants": {"In": {"effective_coordination_number": 4.36, "oxygen_bond_angstrom": 2.079, "share_of_its_oxygens_on_Si": 0.4, "share_of_its_oxygens_on_Hf": 0.53}, "Ti": {"effective_coordination_number": 4.94, "oxygen_bond_angstrom": 1.919, "share_of_its_oxygens_on_Si": 0.19, "share_of_its_oxygens_on_Hf": 0.86}}, "Si_O_Si_bridges": 40, "oxygens_on_one_Si": 16, "O_O_bonds": 0}, "structure_from_the_learned_potentials": {"cell_angstrom": [10.5, 10.5, 29.0], "elements": "O O O O O O O O Si O Si O O O Si O Si O O Si O Si O O Si Si Si O O O Si O O O Si O Si O O O Si O O O O O O O O Si Si Si Si O Si O O O O Si O O Si O Si O Si O O O Si Si Hf O O Hf Hf O O O O Hf O O O O O Hf O Hf O O O O Hf O O Hf O Hf O Hf O O O O O O Hf O O O O Hf Hf Hf O Hf O O Hf O O O Hf O Hf O O O Hf Hf O O Hf O Hf O O O Hf O Hf O O O O O O O Ti O O In Ti In O O In Ti O O O O Ti In", "tags": "0010101011011011001010000001111001010101011010001010001011110011101010112121222212122121111211212112121222112222121121221121221221221121111212111111111111111111111111", "positions_angstrom": [[5.346, 7.885, 5.569], [6.791, 5.822, 5.97], [10.097, 3.028, 11.725], [0.037, 2.566, 6.785], [6.832, 4.207, 20.132], [3.437, 4.273, 8.204], [1.69, 6.003, 18.085], [1.665, 0.792, 5.817], [10.371, 7.888, 14.846], [6.046, 0.902, 10.254], [1.586, 2.216, 6.579], [7.351, 4.929, 10.045], [8.11, 9.76, 10.396], [2.336, 8.826, 7.315], [7.54, 0.595, 9.68], [1.7, 3.486, 10.061], [7.77, 0.373, 6.418], [4.191, 5.452, 5.945], [7.22, 5.231, 12.77], [1.474, 7.513, 7.792], [5.893, 3.377, 11.426], [8.383, 5.905, 6.239], [7.542, 0.557, 8.013], [5.347, 9.317, 7.765], [9.937, 8.491, 6.029], [5.214, 8.133, 8.88], [2.143, 9.734, 5.954], [0.695, 5.292, 11.987], [0.194, 7.712, 16.435], [4.284, 8.211, 10.185], [9.008, 1.844, 12.041], [5.153, 6.782, 7.965], [8.458, 3.424, 8.104], [1.393, 0.997, 16.146], [2.932, 2.97, 9.019], [0.004, 3.858, 14.305], [5.375, 6.476, 6.368], [1.2, 8.414, 14.061], [8.534, 5.994, 7.864], [3.844, 7.642, 12.723], [9.028, 3.075, 6.606], [8.731, 7.296, 11.123], [9.964, 4.876, 9.769], [8.937, 9.77, 6.119], [5.212, 5.937, 11.234], [9.098, 7.178, 5.492], [3.725, 9.862, 5.513], [1.899, 6.135, 7.012], [8.443, 1.68, 10.517], [8.52, 4.809, 8.975], [6.451, 4.892, 11.393], [2.922, 4.879, 6.773], [5.168, 9.394, 6.137], [10.449, 7.977, 7.484], [7.542, 8.286, 10.752], [0.84, 8.941, 5.25], [6.738, 7.92, 9.407], [9.902, 0.722, 12.826], [7.92, 2.125, 13.255], [0.531, 5.234, 13.697], [6.382, 10.398, 5.704], [2.355, 1.893, 7.965], [4.92, 7.515, 11.545], [4.002, 2.305, 9.958], [3.471, 1.251, 13.59], [8.192, 1.866, 5.91], [5.161, 2.016, 11.021], [2.261, 3.598, 5.981], [1.614, 7.008, 9.293], [8.988, 4.465, 5.755], [0.416, 4.087, 10.838], [4.304, 9.551, 15.467], [3.971, 2.431, 23.325], [9.347, 0.502, 19.598], [2.682, 4.184, 23.695], [3.426, 6.852, 14.458], [1.306, 4.182, 22.225], [0.184, 9.433, 21.928], [7.964, 5.926, 21.734], [7.958, 9.428, 21.734], [6.337, 9.095, 17.92], [3.968, 9.431, 23.326], [4.073, 7.969, 19.465], [5.437, 5.932, 21.927], [5.122, 7.681, 23.746], [9.333, 4.151, 19.959], [2.71, 9.431, 21.742], [5.666, 4.209, 18.506], [9.33, 1.418, 15.742], [7.564, 9.015, 15.906], [4.175, 4.09, 19.853], [7.928, 7.68, 23.686], [5.017, 5.767, 14.766], [4.139, 0.185, 16.674], [1.305, 7.684, 22.227], [7.508, 7.07, 15.783], [2.677, 0.681, 23.696], [2.568, 9.529, 19.623], [1.083, 9.474, 18.25], [3.974, 5.931, 23.323], [9.848, 2.416, 18.133], [6.557, 4.182, 22.22], [4.024, 0.543, 19.279], [10.368, 7.684, 23.75], [5.124, 4.181, 23.747], [2.68, 7.684, 23.698], [7.249, 3.758, 15.576], [1.693, 4.18, 20.105], [9.216, 9.431, 23.318], [2.714, 5.935, 21.741], [0.186, 2.433, 21.929], [5.432, 9.433, 21.93], [6.876, 5.918, 18.221], [9.218, 2.432, 23.318], [5.747, 0.842, 18.039], [10.305, 0.53, 17.613], [5.12, 0.682, 23.749], [3.012, 2.397, 19.646], [7.927, 0.684, 23.683], [10.367, 0.682, 23.747], [6.938, 5.523, 14.708], [9.156, 8.956, 14.694], [7.93, 4.184, 23.696], [6.772, 7.66, 20.081], [6.55, 0.683, 22.217], [7.96, 2.44, 21.735], [8.082, 9.424, 19.494], [0.189, 5.934, 21.934], [10.371, 4.18, 23.749], [1.654, 0.805, 20.14], [1.303, 0.682, 22.225], [9.218, 5.93, 23.321], [2.062, 2.757, 17.876], [1.585, 7.632, 20.05], [6.552, 7.683, 22.217], [5.781, 9.116, 15.052], [2.974, 5.957, 19.601], [1.99, 5.557, 14.295], [3.5, 8.223, 15.896], [2.712, 2.429, 21.743], [8.338, 5.901, 19.619], [5.434, 2.433, 21.929], [8.395, 2.391, 19.647], [9.337, 7.801, 19.483], [3.508, 2.319, 14.851], [4.524, 1.467, 12.41], [4.482, 5.919, 18.159], [6.758, 0.81, 16.106], [3.637, 10.256, 14.168], [6.967, 2.517, 18.224], [7.722, 2.054, 15.151], [6.353, 8.241, 11.904], [9.719, 5.848, 18.093], [0.42, 4.165, 18.415], [5.627, 7.452, 18.608], [0.173, 7.302, 10.631], [6.758, 0.567, 19.902], [9.992, 6.423, 14.152], [1.017, 9.884, 12.616], [3.032, 1.789, 16.534], [4.524, 2.53, 17.724], [0.901, 9.149, 10.844], [1.933, 1.271, 13.064], [8.755, 9.742, 17.489], [0.368, 7.383, 18.216], [0.392, 1.888, 14.412]]}, "structure_after_r2SCAN": {"cell_angstrom": [10.5, 10.5, 29.0], "elements": "O O O O O O O O Si O Si O O O Si O Si O O Si O Si O O Si Si Si O O O Si O O O Si O Si O O O Si O O O O O O O O Si Si Si Si O Si O O O O Si O O Si O Si O Si O O O Si Si Hf O O Hf Hf O O O O Hf O O O O O Hf O Hf O O O O Hf O O Hf O Hf O Hf O O O O O O Hf O O O O Hf Hf Hf O Hf O O Hf O O O Hf O Hf O O O Hf Hf O O Hf O Hf O O O Hf O Hf O O O O O O O Ti O O In Ti In O O In Ti O O O O Ti In", "tags": "0010101011011011001010000001111001010101011010001010001011110011101010112121222212122121111211212112121222112222121121221121221221221121111212111111111111111111111111", "positions_angstrom": [[5.346, 7.885, 5.569], [6.791, 5.822, 5.97], [10.206, 3.13, 11.671], [0.037, 2.566, 6.785], [7.614, 4.24, 19.382], [3.437, 4.273, 8.204], [2.496, 6.281, 17.301], [1.665, 0.792, 5.817], [10.472, 8.04, 14.284], [6.12, 1.097, 9.988], [1.586, 2.216, 6.579], [7.325, 4.892, 10.011], [8.042, 9.841, 10.46], [2.336, 8.826, 7.315], [7.616, 0.658, 9.635], [1.71, 3.543, 10.002], [7.77, 0.373, 6.418], [4.191, 5.452, 5.945], [7.348, 5.297, 12.66], [1.474, 7.513, 7.792], [5.866, 3.403, 11.495], [8.383, 5.905, 6.239], [7.542, 0.557, 8.013], [5.347, 9.317, 7.765], [9.937, 8.491, 6.029], [5.214, 8.133, 8.88], [2.143, 9.734, 5.954], [0.775, 5.385, 11.908], [0.691, 8.09, 15.756], [4.301, 8.228, 10.197], [9.112, 1.964, 11.948], [5.153, 6.782, 7.965], [8.458, 3.424, 8.104], [1.841, 1.276, 15.642], [2.932, 2.97, 9.019], [0.001, 3.978, 14.228], [5.375, 6.476, 6.368], [1.059, 8.423, 13.12], [8.534, 5.994, 7.864], [3.879, 7.662, 12.718], [9.028, 3.075, 6.606], [8.784, 7.375, 11.081], [9.959, 4.927, 9.731], [8.937, 9.77, 6.119], [5.221, 5.941, 11.221], [9.098, 7.178, 5.492], [3.725, 9.862, 5.513], [1.899, 6.135, 7.012], [8.528, 1.748, 10.454], [8.52, 4.809, 8.975], [6.462, 4.904, 11.371], [2.922, 4.879, 6.773], [5.168, 9.394, 6.137], [10.449, 7.977, 7.484], [7.552, 8.328, 10.747], [0.84, 8.941, 5.25], [6.744, 7.944, 9.411], [10.038, 0.825, 12.656], [8.123, 2.37, 13.204], [0.543, 5.337, 13.578], [6.382, 10.398, 5.704], [2.355, 1.893, 7.965], [4.949, 7.515, 11.539], [3.965, 2.343, 10.014], [3.64, 1.266, 13.232], [8.192, 1.866, 5.91], [5.247, 2.051, 10.906], [2.261, 3.598, 5.981], [1.634, 7.024, 9.31], [8.988, 4.465, 5.755], [0.472, 4.212, 10.764], [4.438, 9.673, 15.118], [4.755, 2.61, 22.599], [10.041, 0.655, 18.97], [3.466, 4.363, 22.969], [3.558, 6.783, 14.414], [2.089, 4.362, 21.499], [0.967, 9.612, 21.202], [8.747, 6.105, 21.008], [8.742, 9.607, 21.008], [6.878, 9.468, 17.411], [4.752, 9.61, 22.599], [4.852, 8.072, 18.61], [6.22, 6.111, 21.201], [5.906, 7.86, 23.02], [10.119, 4.382, 19.269], [3.493, 9.61, 21.016], [6.5, 4.298, 17.692], [9.642, 1.564, 15.405], [7.696, 9.477, 15.402], [4.964, 4.345, 19.093], [8.711, 7.859, 22.96], [5.212, 5.786, 14.446], [4.418, 0.257, 16.391], [2.089, 7.863, 21.501], [7.131, 7.536, 15.751], [3.461, 0.86, 22.97], [3.348, 9.722, 18.894], [1.766, 9.615, 17.59], [4.757, 6.11, 22.597], [10.646, 2.596, 17.545], [7.34, 4.362, 21.494], [4.814, 0.78, 18.935], [11.152, 7.863, 23.024], [5.908, 4.361, 23.021], [3.463, 7.863, 22.972], [7.25, 4.148, 15.573], [2.46, 4.4, 19.389], [10.0, 9.61, 22.592], [3.497, 6.114, 21.015], [0.97, 2.612, 21.203], [6.216, 9.612, 21.204], [7.707, 5.973, 17.581], [10.002, 2.611, 22.592], [6.33, 0.963, 17.624], [10.895, 0.64, 17.088], [5.903, 0.861, 23.023], [3.773, 2.688, 18.976], [8.71, 0.863, 22.956], [11.15, 0.861, 23.02], [7.126, 5.826, 14.541], [9.14, 8.95, 14.188], [8.713, 4.363, 22.969], [7.55, 7.802, 19.289], [7.333, 0.862, 21.491], [8.744, 2.619, 21.008], [8.728, 9.577, 18.833], [0.972, 6.113, 21.208], [11.154, 4.36, 23.022], [2.377, 0.987, 19.365], [2.087, 0.862, 21.499], [10.002, 6.109, 22.594], [2.8, 3.137, 17.181], [2.374, 7.829, 19.333], [7.336, 7.862, 21.49], [5.896, 9.5, 14.515], [3.8, 6.194, 18.822], [1.973, 5.654, 14.238], [3.773, 8.31, 15.644], [3.495, 2.608, 21.017], [9.145, 6.12, 18.932], [6.217, 2.612, 21.203], [9.153, 2.61, 18.971], [10.118, 8.018, 18.78], [3.928, 2.475, 14.304], [4.803, 1.137, 12.162], [5.299, 6.026, 17.315], [7.052, 0.99, 15.56], [3.467, 10.342, 13.987], [7.769, 2.543, 17.459], [8.071, 2.405, 15.077], [6.388, 8.206, 11.915], [10.502, 6.076, 17.372], [1.165, 4.404, 17.707], [6.444, 7.509, 17.658], [0.199, 7.578, 10.57], [7.519, 0.797, 19.324], [9.933, 6.484, 13.985], [1.178, 10.183, 11.982], [3.55, 1.971, 15.999], [5.172, 2.626, 17.161], [0.666, 9.548, 10.228], [2.155, 1.493, 12.594], [9.269, 9.925, 16.868], [1.119, 7.656, 17.52], [0.667, 2.083, 14.04]]}, "run_times": ["melt and quench of 2 cells with the learned potential PET-MAD, 64 runs (166 atoms): 2,006 to 6,057 s each on 4 vCPUs (AMD EPYC, Intel Xeon).", "r²SCAN relaxation, 127 runs (166 atoms): 87 to 971 s each on 16 vCPUs (AMD EPYC, Intel Xeon).", "HSE06 single point, 4 runs (166 atoms): 554 to 1,938 s each on 16 vCPUs (AMD EPYC, Intel Xeon)."]}